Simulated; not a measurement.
{"formula": "Ag2BeSnSe4", "space_group": "I-4", "property": "point defect", "of": {"defect": "N on Se's site"}, "method": {"name": "r²SCAN+rVV10 supercell at one k-point, searched from several starting structures in PBEsol, corrected for its size, and set against HSE06's band edges", "program": "VASP 6.6.1, with our DFT code for the band edges and the permittivity, and pydefect 0.10.1 for the correction", "known_error": "Twenty-four acceptors' levels were 0.26 eV from measured ones on average, and mostly too deep; formation energies were 0.5 eV off for Schottky and Frenkel pairs, nearly all in halides, and a like calculation of neutral oxygen vacancies was 0.8 eV off."}, "notes": ["Charges from +1 to −1 were calculated, in a supercell of 48 atoms whose images lie 10.9 Å apart. There, at one mean-value k-point, away from Γ, VASP relaxed six defect structures with PBEsol, and then, with r²SCAN+rVV10, the best at each charge that the defect held. A relaxation stops, often at its first step in the second functional, once it is predicted to gain under 4 meV more in the first or 8 meV in the second, and that gain is counted. One that runs out of steps may have up to 50 meV left. The size correction (after Kumagai and Oba) uses a static permittivity of 10.9 to 11.1 by axis.", "N₂ is taken as no richer than at 1000 K and 1 bar, and all else is at 0 K.", "Only the nearest neighbours are listed, so longer bonds may be left out.", "The remaining notes are on the crystal's structure and ground state.", "r²SCAN+rVV10 puts Cu's and Ag's filled d levels too high, so such a compound's gap is typically 0.6 to 1.1 eV too narrow, and can close."], "values": {"host_band_gap_eV": 1.43, "stable_charges": [0, -1], "transition_levels": [{"charges": "0/-1", "above_valence_band_eV": 0.06, "below_conduction_band_eV": 1.37, "kind": "shallow acceptor"}], "formation_energy_with_fermi_level_at_valence_band_top_eV": {"0": 3.44, "-1": 3.5}, "formation_energy_with_fermi_level_in_mid_gap_eV": 2.78, "growth_for_these_energies": {"favours_the_defect": "most", "chemical_potentials_from_elements_at_0_K_eV": {"N": -1.03, "Se": -0.19}, "in_equilibrium_with": ["the phases into which the crystal would decompose, in its place", "N₂ gas at 1000 K and 1 bar", "solid BeSe from the Materials Project", "solid Ag₈SnSe₆ from the Materials Project", "solid AgSnSe₂ from the Materials Project"]}}, "structure": {"cell": {"a": 5.965, "c": 10.844}, "sites": [["Ag", "2a", 0, 0, 0], ["Ag", "2c", 0, 0.5, 0.25], ["Be", "2b", 0, 0, 0.5], ["Sn", "2d", 0, 0.5, 0.75], ["Se", "8g", 0.2159, 0.227, 0.6127]], "relaxed_in": "r²SCAN+rVV10", "starting_structure": "a calculated one from the Alexandria database"}, "ground_state": {"method": "r²SCAN+rVV10", "program": "our DFT code", "energy_above_hull_meV_per_atom": 15, "magnetic_order": "none"}, "notes_on_the_results": {"notes": ["Aligned by the mean electrostatic potential, HSE06's valence-band top lies 0.36 eV below r²SCAN+rVV10's, and its conduction-band bottom 0.22 eV above r²SCAN+rVV10's, whose gap is 0.85 eV with the supercell's settings. These values leave out spin–orbit coupling, which narrows the ground state's gap by 0.04 eV. Unless it is said below, a deep level stays put while those edges move, so its depth changes by that edge's shift.", "The level (0/−1) is shallow: no deeper state of its hole was found by a search that began in PBEsol, and a hydrogen-like model with a calculated band mass of 0.56 free-electron masses binds it by roughly 0.063 eV.", "At a charge of −1, it has 1 Be at 1.60 Å, 1 Sn at 2.02 Å and 2 Ag at 2.25 Å, where Se had 1 Be at 2.23 Å, 1 Sn at 2.56 Å and 2 Ag at 2.64 Å, and lies 0.3 Å off the site.", "These energies put the crystal 15 meV per atom above its competing phases of other formulas, which is within the functional's error, so it is taken as level with them, which narrows the chemical potentials' range or fixes them."]}, "run_times": {"this_property": ["Our DFT code, r²SCAN single point, 2 runs (8 atoms): 10 s (4×4×4 k-mesh) and 19 s (200 k-points) on 4 vCPUs (AMD EPYC).", "Our DFT code, r²SCAN single point with band energies, 3 runs (8 atoms): from 12 s (5×5×5 k-mesh, bands at 4 k-points) to 32 s (128 k-points, bands at 97 k-points) on 4 vCPUs (AMD EPYC), summing to 59 s.", "Our DFT code, HSE06 single point with band energies (8 atoms, 75 k-points, bands at 2 k-points): 68 s on 16 vCPUs (AMD EPYC).", "Our DFT code, r²SCAN DFPT Γ-point phonons, permittivity and Born charges with their ground state (8 atoms, 128 k-points, 9×9×9 k-mesh for the density and further k-points of its own for the field's response): 1.9 min on 16 vCPUs (AMD EPYC).", "pydefect, finite-size charge corrections, 6 runs: 2 to 3 s each on 4 vCPUs (AMD EPYC), summing to 14 s.", "Its runs, timed or not, include those on the perfect crystal, and any on an element, but not those behind its hull of competing phases."]}}